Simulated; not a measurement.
{"formula": "BiCuPdSe3", "space_group": "P2_12_12_1", "property": "point defect", "of": {"defect": "Mg on Cu's site"}, "method": {"name": "HSE06 supercell at one k-point, with the atoms held where r²SCAN left them after a search in PBEsol, and corrected for its size", "program": "VASP 6.6.1, with our DFT code for the band gap and the permittivities, and pydefect 0.10.1 for the correction"}, "notes": ["Only the nearest neighbours are listed, so longer bonds may be left out.", "A shallow level's depth isn't the hybrid's own, since the model takes its mass and permittivity from the study in r²SCAN.", "The remaining notes are on the crystal's structure and ground state.", "r²SCAN puts Cu's and Ag's filled d levels too high, so such a compound's gap is typically 0.6 to 1.1 eV too narrow, and can close."], "caution": "Some of these results are doubtful; see the notes after them.", "structure": {"cell": {"a": 5.125, "b": 8.054, "c": 13.437}, "sites": [["Bi", "4a", 0.0879, 0.1216, 0.1326], ["Cu", "4a", 0.0301, 0.1147, 0.4393], ["Pd", "4a", 0.0068, 0.6342, 0.7503], ["Se", "4a", 0.2284, 0.1331, 0.9124], ["Se", "4a", 0.2331, 0.6331, 0.9142], ["Se", "4a", 0.2463, 0.3822, 0.7026]], "relaxed_in": "r²SCAN", "starting_structure": "a measured one from the Crystallography Open Database"}, "values": {"host_band_gap_eV": 1.0, "stable_charges": [1, 0], "further_charges_may_be_stable": true, "transition_levels": [{"charges": "+1/0", "above_valence_band_eV": 1.0, "below_conduction_band_eV": 0.0, "kind": "shallow donor"}]}, "ground_state": {"method": "r²SCAN", "program": "our DFT code", "energy_above_hull_meV_per_atom": 0, "magnetic_order": "none"}, "notes_on_the_results": {"notes": ["Charges from +1 to −1 were calculated, in a supercell of 48 atoms whose images lie 9.5 Å apart. There, at one mean-value k-point, away from Γ, VASP relaxed ten defect structures with PBEsol, and then, with r²SCAN, the best at each charge that the defect held. A relaxation stops, often at its first step in the second functional, once it is predicted to gain under 4 meV more in the first or 8 meV in the second, and that gain is counted. One that runs out of steps may have up to 50 meV left. The size correction (after Kumagai and Oba) uses a static permittivity of 29 to 35 by axis, from our DFT code's perturbation theory with r²SCAN. That functional gives this crystal a direct gap of only 0.53 eV, so the permittivity is a rough one, from a coarse k-mesh that avoids the points of high symmetry.", "VASP then ran HSE06 on two of the defect's structures and on the perfect cell, with the atoms held. Those are the states that were stable in r²SCAN or might become so, and the hybrid hasn't tested any other charge. The valence-band top is the perfect cell's highest level, moved by r²SCAN's step from its k-point to the true top, and the gap of 1.0 eV is HSE06's by our DFT code. These values leave out spin–orbit coupling, which narrows the ground state's gap by 0.09 eV.", "As the Fermi level rises through the gap, the defect's charge goes from +1 to 0. (+1/0) is shallow: no deeper state of its electron was found, and a hydrogen-like model with a calculated band mass of 0.39 free-electron masses binds it by under 0.01 eV. No negative state was found to be stable in the gap.", "Counting from the valence-band top, the study from r²SCAN's energies, in the same gap, has (+1/0) shallow, under 0.01 eV from the conduction-band bottom by a hydrogen-like model.", "At a charge of +1, it has 4 Se at 2.53 Å, where Cu had 4 Se at 2.39 Å.", "In HSE06 some of the charge is in a band at a charge of 0, so that state is left out.", "This method can miss carriers that trap themselves on low-spin Co in its oxides, so it may miss one on Pd here, and a shallow level may in truth be deep. At a charge of −1 the extra electrons spread widely from each of the search's usual starting structures that settled in PBEsol, whose conduction band lies too low. So four distorted starting structures were relaxed again at a k-point where that band lies 0.12 eV higher. None gave a settled structure with those electrons localised in the gap. A DX centre isn't ruled out.", "These further numbers aren't settled. A state at a charge of 0 isn't counted, since some of the charge is in a band. If it is counted, then by HSE06's own states, at +1 and 0, (+1/0) lies 0.12 eV inside the conduction band. The energy of so spread an electron depends on the cell. At its one k-point, the perfect crystal's lowest empty level lies 0.26 eV above the conduction-band bottom, and the electron gains up to 0.12 eV by exchange with itself.", "The remaining notes are on the crystal's structure and ground state.", "The ground state's band edges weren't searched for again with spin–orbit coupling, so its gap with that may be too wide."], "on_the_method": {"known_error": "Twenty donors' levels were 0.13 eV from measured ones on average, but the eight deeper than 0.1 eV were 0.3 off and the worst 1.2."}}, "run_times": {"this_property": ["Our DFT code, HSE06 single point with band energies (24 atoms, 30 k-points, bands at 9 k-points): 12 min on 32 vCPUs (AMD EPYC).", "Our DFT code, r²SCAN single point with band energies (24 atoms, 54 k-points, bands at 4 k-points): 23 s on 16 vCPUs (AMD EPYC).", "Our DFT code, r²SCAN DFPT permittivity and Born charges with their ground state (24 atoms, 30 k-points): 36 min on 16 vCPUs (AMD EPYC).", "Our DFT code, r²SCAN DFPT Γ-point phonons with their ground state (24 atoms, 30 k-points): 6.2 h on 16 vCPUs (AMD EPYC).", "pydefect, finite-size charge corrections, 10 runs: 2 to 3 s each on 4 vCPUs (AMD EPYC), summing to 26 s.", "Its runs, timed or not, include those on the perfect crystal, and the semilocal search for the defect's structures."]}}